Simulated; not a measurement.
{"formula": "AuSbO4", "space_group": "Cc", "property": "lattice thermal conductivity", "of": {"temperature_K": 600}, "method": {"name": "the phonons' Boltzmann equation with three-phonon, four-phonon and isotope scattering, and wave-like tunnelling between branches, on forces from r²SCAN", "program": "The DFT code, phono3py 4.13 and FourPhonon 1.3, with our own scripts for the force constants", "known_error": "In our test of r²SCAN near 300 K on 44 crystals that are bonded in three dimensions, it lay typically 13% above single crystals' measured values and 50% above polycrystals', and one in ten was off by a factor of 2."}, "notes": ["The crystal is taken as perfectly ordered, and any mixing of its elements on one kind of site, as in a solid solution, would usually lower the conductivity, and greatly if their masses differ widely.", "The conductivity is a mean over directions, for the perfect lattice as it is at 0 K, whether or not that survives to this temperature.", "The force constants were fitted to the forces in 142 randomly displaced supercells, with Born charges found by perturbation theory with r²SCAN.", "The strongest bonds set the cubic forces' share, which says little of a loosely held atom.", "The carriers' medians are weighted by the heat that each mode carries, and that of the free path needn't be the product of the other two. These medians follow whichever modes still carry the heat, so more scattering can raise them.", "Branches are counted from the lowest at each wavevector.", "The phonons' mesh has 630 wavevectors, and a listed mode's share of the heat is that of all its equivalent wavevectors together. The modes nearest Γ also stand for the longer waves that the mesh misses, so their shares, and those of the lowest frequencies, depend on the mesh. The four-phonon rates are sampled at random, so the lifetime and share of a mode that is scattered mostly that way can be far off.", "Tunnelling between branches is in the conductivity, and is left out of the shares of the heat and of the medians.", "An element's sites are numbered in the order in which the structure lists them.", "Wavevectors q are in the reciprocal axes of the conventional cell.", "The values leave out spin–orbit coupling.", "The remaining notes are on the crystal's structure and ground state.", "With spin–orbit coupling a gap in r²SCAN is usually too narrow, so it needn't be nearer the real one than the gap without."], "caution": "The crystal's structure or ground state is in some doubt; see the notes after the results.", "structure": {"cell": {"a": 6.79, "b": 8.841, "c": 5.526, "beta": 118.63}, "sites": [["Au", "4a", 0, 0.1133, 0], ["Sb", "4a", 0.022, 0.3668, 0.5155], ["O", "4a", 0.1416, 0.2375, 0.3344], ["O", "4a", 0.192, 0.2169, 0.8453], ["O", "4a", 0.3258, 0.4813, 0.6613], ["O", "4a", 0.4198, 0.0227, 0.2314]], "relaxed_in": "r²SCAN", "starting_structure": "a calculated one from the Alexandria database"}, "values": {"conductivity_W_per_m_K": 4.0, "conductivity_by_axis_W_per_m_K": {"a": 3.5, "b": 3.0, "c": 5.7}, "principal_conductivities_W_per_m_K": [3.0, 3.1, 5.8], "isotopically_pure_conductivity_W_per_m_K": 4.0, "conductivity_in_100_nm_grains_W_per_m_K": 3.0, "conductivity_by_axis_within_one_100_nm_grain_W_per_m_K": {"a": 2.7, "b": 2.3, "c": 4.5}, "frequency_below_which_heat_is_carried_in_100_nm_grains_cm-1": {"50%": 72, "90%": 178}, "percent_of_heat_by_the_lowest_three_branches_in_100_nm_grains": 76, "lattice_thermal_diffusivity_mm2_per_s": 1.3, "isochoric_heat_capacity_MJ_per_m3_K": 3.15, "heat_carriers": {"median_free_path_nm": 20, "median_speed_km_per_s": 2.8, "median_lifetime_ps": 6.6, "percent_of_heat_capacity_that_carries_half_the_heat": 0.81}, "frequency_below_which_heat_is_carried_cm-1": {"50%": 60, "90%": 148}, "percent_of_heat_by_frequency_cm-1": {"0 to 25": 11, "25 to 50": 30, "50 to 75": 22, "75 to 100": 18, "100 to 125": 6, "125 to 150": 3, "150 to 175": 2, "175 to 200": 2, "200 to 225": 1, "over 225": 5}, "percent_of_heat_by_branch": {"1": 36, "2": 28, "3": 19, "4": 2, "5": 3, "6": 1, "7 to 36": 11}, "modes_that_carry_the_most_heat": [{"branch": 1, "at": "q = (0, 1/5, 0)", "equivalent_wavevectors": 2, "frequency_cm-1": 21, "speed_km_per_s": 2.8, "lifetime_ps": 80, "percent_of_heat": 3.1}, {"branch": 3, "at": "q = (0, 0, 1/9)", "equivalent_wavevectors": 2, "frequency_cm-1": 42, "speed_km_per_s": 5.5, "lifetime_ps": 22, "percent_of_heat": 3.0}, {"branch": 2, "at": "q = (1/7, 0, −1/9)", "equivalent_wavevectors": 2, "frequency_cm-1": 26, "speed_km_per_s": 3.4, "lifetime_ps": 45, "percent_of_heat": 2.4}, {"branch": 1, "at": "q = (1/7, 0, 0)", "equivalent_wavevectors": 2, "frequency_cm-1": 22, "speed_km_per_s": 2.7, "lifetime_ps": 67, "percent_of_heat": 2.3}, {"branch": 1, "at": "q = (0, 0, 1/9)", "equivalent_wavevectors": 2, "frequency_cm-1": 21, "speed_km_per_s": 3.0, "lifetime_ps": 54, "percent_of_heat": 2.2}, {"branch": 3, "at": "q = (1/7, 0, −1/9)", "equivalent_wavevectors": 2, "frequency_cm-1": 48, "speed_km_per_s": 5.8, "lifetime_ps": 13, "percent_of_heat": 2.1}, {"branch": 2, "at": "q = (0, 1/5, 1/9)", "equivalent_wavevectors": 4, "frequency_cm-1": 31, "speed_km_per_s": 2.8, "lifetime_ps": 29, "percent_of_heat": 1.9}, {"branch": 3, "at": "q = (1/7, 1/5, −1/9)", "equivalent_wavevectors": 4, "frequency_cm-1": 60, "speed_km_per_s": 5.3, "lifetime_ps": 7.4, "percent_of_heat": 1.7}], "heat_capacity_weighted_anharmonic_linewidth_percent_of_frequency": 3.8, "cubic_forces_at_classical_thermal_displacements_percent_of_harmonic": 20, "four_phonon_percent_of_heat_carrying_phonons_scattering": 27, "tunnelling_percent_of_conductivity": 11}, "ground_state": {"method": "r²SCAN", "program": "dft", "energy_above_hull_meV_per_atom": 78, "magnetic_order": "none"}, "notes_on_the_results": {"notes": ["The direction of the lowest principal value lies along b.", "The conductivity would be 41% higher without four-phonon scattering, and unchanged in the relaxation-time approximation.", "Our own correction for the longest sound waves, which phono3py's mesh samples poorly, gives 13% of the conductivity.", "The grains' walls are taken to scatter every phonon. The conductivity in grains includes 0.42 W/(m K) of tunnelling, which was calculated again with the walls' scattering added to the modes' widths. The values by axis within one grain include tunnelling.", "Tunnelling isn't calculated again for the mean values without four-phonon scattering and with one isotope of each element, but is held at 0.42 W/(m K).", "By the fitted force constants, the lowest optical mode at Γ is 92 cm⁻¹, with 47% of its kinetic energy on Au, 38% on O (25% on O1) and 16% on Sb; and the lowest mode of the waves that double the cell, at q = (1/2, 1/2, 0), is 59 cm⁻¹, with 46% of its kinetic energy on Au, 29% on Sb and 25% on O (10% on O4). A mode can be low because its atoms are heavy, so these shares needn't show which atom is held most loosely.", "A separate calculation of its harmonic spectrum, by frozen waves, found no imaginary mode at its own wavevectors.", "The remaining notes are on the crystal's structure and ground state.", "Another structure of this formula, one from Alexandria in space group Cmmm, lies 35 meV per atom below the crystal.", "In our tests on compounds of Rh, Ir, Pd, Pt or Au with oxygen or a halogen, so narrow a gap in r²SCAN was typically 45 to 65% narrower than HSE06's, which may itself be too wide."]}, "run_times": {"this_property": ["Drawing of randomly displaced supercells: 2 s on 4 vCPUs (AMD EPYC).", "r²SCAN single point, 102 runs: from 4 s (48 atoms, 12 k-points) to 32 s (60 atoms, 36 k-points) on 16 vCPUs, summing to 24 min.", "r²SCAN single point, 44 runs: from 19 s to 62 s (both of those: 36 atoms, 12 k-points) on 4 vCPUs (Intel Xeon), summing to 24 min.", "r²SCAN DFPT permittivity and Born charges with their ground state (12 atoms, 180 k-points, further k-points of its own for the field's response): 50 s on 16 vCPUs (Intel Xeon).", "phono3py and FourPhonon, phonon Boltzmann transport with three-phonon scattering and randomly sampled four-phonon processes, after a fit of force constants to given forces (12 atoms, 630 three-phonon q-points): 7.5 min on 16 vCPUs (AMD EPYC).", "Together these used 10 vCPU-hours."]}}